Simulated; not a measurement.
{"formula": "ScFe2NiC", "space_group": "P4/mmm", "property": "altermagnetism and spin splitting", "method": {"name": "r²SCAN", "program": "dft", "known_error": "Its classing of a given order agreed with a second analysis for all 137 antiferromagnets in our tests, so it is as sure as the calculated order and structure."}, "notes": ["The remaining notes are on the crystal's structure and ground state.", "r²SCAN puts the magnetic metals Cr, Fe and Co too low in energy beside many of their compounds, so one that has been made can seem unstable, most of all where that element is among its competing phases.", "r²SCAN can give a metal moments that are too large, or that the real one lacks, and can choose the wrong order."], "caution": "The crystal's structure or ground state is in some doubt; see the notes after the results.", "structure": {"cell": {"a": 3.899, "c": 3.877}, "sites": [["Sc", "1a", 0, 0, 0], ["Fe", "2e", 0, 0.5, 0.5], ["Ni", "1c", 0.5, 0.5, 0], ["C", "1d", 0.5, 0.5, 0.5]], "relaxed_in": "r²SCAN", "starting_structure": "a calculated one from the Alexandria database"}, "values": {"is_altermagnet": false, "largest_spin_moment_within_a_sphere_μB": 1.99, "best_other_order_less_best_altermagnet_meV_per_magnetic_atom": -19}, "ground_state": {"method": "r²SCAN", "program": "dft", "energy_above_hull_meV_per_atom": 190, "magnetic_order": "antiferromagnetic"}, "notes_on_the_results": {"notes": ["In the calculated order, spins are opposed in half of the Fe–Fe pairs at 2.76 Å and in none at 3.88 Å. The real crystal's pattern can be another.", "It isn't an altermagnet, since a translation takes one spin's atoms to the other's, which makes the two spins' bands the same at every k-point. Of the orders that were searched, the best altermagnet lies 19 meV per Fe higher. That compares the best order of each sort on the structure and k-points of the search's rougher runs, and so leaves out what each gains by relaxing.", "The remaining notes are on the crystal's structure and ground state.", "In its magnetic order, a distortion shifts atoms by up to 0.02 Å, which is averaged out in the structure that is given."]}}